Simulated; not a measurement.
{"formula": "Y3Fe2Al4", "space_group": "P-1", "property": "magnetic moments under pressure", "method": {"name": "r²SCAN, from cells of slightly less and more volume with the shape and atoms relaxed, at 0 K", "program": "dft", "known_error": "In our tests of r²SCAN on three strongly magnetic metals, the net moment's fall with pressure was within 12% of the measured one in two of them, but three times too small in YFe₂, and in 29 crystals whose d ln m/d ln V was 1 or more, another meta-GGA found no magnetic order in half, and typically differed by a factor of two in the rest."}, "notes": ["The remaining notes are on the crystal's structure and ground state.", "r²SCAN puts the magnetic metals Cr, Fe and Co too low in energy beside many of their compounds, so one that has been made can seem unstable, most of all where that element is among its competing phases.", "r²SCAN can give a metal moments that are too large, or that the real one lacks, and can choose the wrong order."], "structure": {"cell": {"a": 5.419, "b": 5.41, "c": 13.463, "alpha": 89.34, "beta": 89.07, "gamma": 61.02}, "sites": [["Y", "2i", 0.1665, 0.1676, 0.2064], ["Y", "2i", 0.1684, 0.1661, 0.4575], ["Y", "2i", 0.4924, 0.5007, 0.8783], ["Fe", "1a", 0, 0, 0], ["Fe", "1c", 0, 0.5, 0], ["Fe", "2i", 0.3336, 0.3345, 0.6679], ["Al", "1d", 0.5, 0, 0], ["Al", "1h", 0.5, 0.5, 0.5], ["Al", "2i", 0.1571, 0.1787, 0.8382], ["Al", "2i", 0.1675, 0.6659, 0.3325], ["Al", "2i", 0.3307, 0.8371, 0.6683]], "relaxed_in": "r²SCAN", "starting_structure": "a guess, made by putting other elements into another crystal's structure, and relaxing or resizing it with learned potentials"}, "values": {"log_moment_slope_with_log_volume": 0.74, "hydrostatic_bulk_modulus_GPa": 82.0}, "ground_state": {"method": "r²SCAN", "program": "dft", "energy_above_hull_meV_per_atom": 35, "magnetic_order": "ferromagnetic"}, "notes_on_the_results": {"notes": ["With 2% less and more volume (steps of 0.02 in ln V), and the shape and atoms relaxed, in the same magnetic order, the pressure changes by +1.70 and −1.58 GPa, which is a bulk modulus of 82.0 GPa. Each 1% of volume changes a by 0.35%, b by 0.33% and c by 0.33%, and the angles too.", "The integral of the spin density's size, which is 0.80 μB per atom, changes by −1.53% when squeezed and by +1.45% when stretched, so d ln m/d ln V is 0.74. The net moment changes by −0.100 and +0.090 μB per formula unit."]}, "run_times": {"this_property": ["r²SCAN relaxation in a fixed cell, 9 runs (18 atoms, 270 k-points, spin-polarised): from 4.3 min (3 steps) to 12 min (4 steps) on 16 vCPUs (Intel Xeon), summing to 56 min."]}}